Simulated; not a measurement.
{"formula": "ScTaFe4", "space_group": "F-43m", "property": "Bader charges", "method": {"name": "r²SCAN, with Bader's analysis of the density", "program": "our DFT code", "known_error": "In our tests on over 100 crystals, our DFT code's and VASP's mean charges of an element differed by 0.01 e in the median, and by about 0.3 e at most, in perchlorates, where our DFT code's match a calculation with all the electrons."}, "notes": ["A Bader charge is not an oxidation state: in a salt it's usually smaller, and in an alloy it also counts how the atoms share the space.", "Our own script averages the atoms' charges, and gives any maximum of the density on a bond between two like atoms of a non-metal or metalloid to those atoms.", "Electrons between the atoms, as in an electride, count as an atom's unless the density has a maximum there.", "The values leave out spin–orbit coupling.", "The remaining notes are on the crystal's structure and ground state.", "r²SCAN puts the magnetic metals Cr, Fe and Co too low in energy beside many of their compounds, so one that has been made can seem unstable, most of all where that element is among its competing phases.", "The magnetic orders were compared without spin–orbit coupling, which is strong on Ta, and can change which is lowest.", "r²SCAN can give a metal moments that are too large, or that the real one lacks, and can choose the wrong order."], "values": {"mean_charges_e": {"Sc": 1.49, "Ta": 0.63, "Fe": -0.53}, "mean_basin_volumes_Å3": {"Sc": 10.1, "Ta": 17.4, "Fe": 14.0}}, "structure": {"cell": {"a": 6.941}, "sites": [["Sc", "4a", 0, 0, 0], ["Ta", "4c", 0.25, 0.25, 0.25], ["Fe", "16e", 0.625, 0.625, 0.625]], "relaxed_in": "r²SCAN", "starting_structure": "a calculated one from the Alexandria database"}, "ground_state": {"method": "r²SCAN", "program": "our DFT code", "energy_above_hull_meV_per_atom": 10, "magnetic_order": "ferrimagnetic"}, "run_times": {"this_property": ["Our DFT code, r²SCAN single point with Bader charges (6 atoms, 1,024 k-points, spin-polarised): 42 s on 4 vCPUs (AMD EPYC)."]}}